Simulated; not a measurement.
{"formula": "C14H10O4Sn", "space_group": "P-1", "property": "orbital make-up of the electronic states", "method": {"name": "r²SCAN+rVV10, with Löwdin's projections of the states", "program": "our DFT code", "known_error": "In our tests on 61 crystals, our DFT code and VASP agreed within 0.05 eV on a centre and 1 point on a share nine times in ten, but another choice of orbitals often changes a share by 10 to 60% of itself, and typically moves a centre by 0.1 eV, or by 0.3 for an early metal's d and 0.7 for a metal's p."}, "notes": ["Our DFT code projects the states on free atoms' orbitals, made orthogonal by Löwdin's method, and our own script averages over energy, so counts and shares are approximate.", "A shell's centre is the mean energy of the middle 80% of its filled states, over all its element's atoms, and its marks are the means around their 10% and 90% points. Its count includes its share of the bonds, so a formally empty shell has one too.", "Energies are from the valence-band top, and states are counted down to −12 eV, or −17 for Sn 5s. A shell may have gaps between its marks, so its centre is a mean and needn't be a level. Weight in a distant band can pull a mark far out, and the centre too.", "The shares of the highest filled and the lowest empty state are means over any states that are degenerate with them. Those within 0.3 eV can differ, since a flatter band nearby can outweigh that state.", "The rest of the states lies in shells that aren't named, such as most elements' outer s, or in no orbital, as between the atoms.", "These states are calculated without spin–orbit coupling, which would split Sn 5p.", "The remaining notes are on the crystal's structure and ground state.", "In a crystal of molecules, the gap in r²SCAN+rVV10 was typically 35 to 45% narrower than by G₀W₀ in our tests."], "caution": "Some of these results are doubtful; see the notes after them.", "structure": {"cell": {"a": 7.422, "b": 7.412, "c": 11.767, "alpha": 78.84, "beta": 85.41, "gamma": 74.39}, "sites": [["Sn", "2i", 0.0998, 0.0662, 0.2827], ["H", "2i", 0.0603, 0.2973, 0.543], ["H", "2i", 0.0871, 0.5077, 0.1712], ["H", "2i", 0.1314, 0.4783, 0.3661], ["H", "2i", 0.2027, 0.3723, 0.0106], ["H", "2i", 0.2602, 0.117, 0.6882], ["H", "2i", 0.281, 0.6473, 0.6314], ["H", "2i", 0.3513, 0.4974, 0.8424], ["H", "2i", 0.3616, 0.0323, 0.9094], ["H", "2i", 0.4267, 0.7944, 0.8014], ["H", "2i", 0.425, 0.4997, 0.2903], ["C", "2i", 0.1522, 0.5944, 0.1038], ["C", "2i", 0.1517, 0.7698, 0.1317], ["C", "2i", 0.2072, 0.292, 0.5247], ["C", "2i", 0.2201, 0.5143, 0.0064], ["C", "2i", 0.2207, 0.9214, 0.0562], ["C", "2i", 0.2486, 0.3952, 0.419], ["C", "2i", 0.3085, 0.5882, 0.9072], ["C", "2i", 0.313, 0.9073, 0.9475], ["C", "2i", 0.3268, 0.1809, 0.611], ["C", "2i", 0.3482, 0.8011, 0.4735], ["C", "2i", 0.3512, 0.7636, 0.8827], ["C", "2i", 0.4006, 0.6785, 0.5797], ["C", "2i", 0.425, 0.4075, 0.3743], ["C", "2i", 0.4779, 0.8654, 0.3837], ["O", "2i", 0.0839, 0.8052, 0.2323], ["O", "2i", 0.1744, 0.8625, 0.4505], ["O", "2i", 0.1952, 0.0759, 0.0955], ["O", "2i", 0.4013, 0.9747, 0.2913]], "relaxed_in": "r²SCAN+rVV10", "starting_structure": "a measured one from the Crystallography Open Database"}, "values": {"filled_shells": {"Sn 5s": {"electrons_per_atom": 1.7, "centre_eV": -3.7, "lower_mark_eV": -8.9, "upper_mark_eV": -0.2}, "Sn 5p": {"electrons_per_atom": 1.2, "centre_eV": -3.02, "lower_mark_eV": -7.8, "upper_mark_eV": -0.2}, "H 1s": {"electrons_per_atom": 0.7, "centre_eV": -5.82, "lower_mark_eV": -10.3, "upper_mark_eV": -3.6}, "C 2p": {"electrons_per_atom": 2.8, "centre_eV": -5.46, "lower_mark_eV": -10.4, "upper_mark_eV": -1.5}, "O 2p": {"electrons_per_atom": 4.7, "centre_eV": -4.04, "lower_mark_eV": -8.0, "upper_mark_eV": -1.1}}, "shares_within_0.3_eV_of_the_valence_band_top_percent": {"C 2p": 44, "O 2p": 36, "Sn 5s": 11, "Sn 5p": 6, "the rest": 3}, "shares_within_0.3_eV_of_the_conduction_band_bottom_percent": {"C 2p": 82, "O 2p": 11, "Sn 5p": 2, "the rest": 4}, "shares_of_the_highest_filled_state_percent": {"O 2p": 37, "C 2p": 25, "Sn 5s": 23, "Sn 5p": 10, "H 1s": 1, "the rest": 4}, "shares_of_the_lowest_empty_state_percent": {"C 2p": 84, "O 2p": 10, "Sn 5p": 2, "the rest": 4}}, "ground_state": {"method": "r²SCAN+rVV10", "program": "our DFT code", "energy_above_hull_meV_per_atom": 261, "magnetic_order": "none"}, "notes_on_the_results": {"notes": ["What a shell has below the lowest energy that is counted, as in the 2s bands of N, O and F, is left out, so its count can be short. That limit may run through a band here, so the marks and centres of H 1s and C 2p may depend on it."]}, "run_times": {"this_property": ["Our DFT code, r²SCAN+rVV10 single point with density of states (58 atoms, 48 k-points, 320-point k-mesh for the density of states): 1.9 min on 16 vCPUs (AMD EPYC)."]}}